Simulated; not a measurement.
{"formula": "Y5HfAs6", "space_group": "C2/m", "property": "electric field gradients and quadrupole couplings", "method": {"name": "r²SCAN", "program": "dft", "known_error": "In our tests on 74 crystals, 83 quadrupole couplings of various elements lay typically 10% from the measured ones, and within 25% four times in five, though small ones can be far off."}, "notes": ["The gradients are for atoms at rest. Vzz is the tensor's principal value of largest size. A coupling is the size of eQVzz/h, for the isotope's tabulated quadrupole moment Q (Stone, IAEA, INDC(NDS)-0833, 2021). A site's number counts its element's sites in the structure's order.", "Spin–orbit coupling is left out, which can move the gradients at and beside Hf. In our tests it moved some heavy elements' by next to nothing, and Bi's in Bi₂Se₃ by over half."], "caution": "Some of these results are doubtful; see the notes after them.", "structure": {"cell": {"a": 7.034, "b": 12.172, "c": 7.03, "beta": 109.55}, "sites": [["Y", "2a", 0, 0, 0], ["Y", "4g", 0, 0.3305, 0], ["Y", "4h", 0, 0.1658, 0.5], ["Hf", "2d", 0, 0.5, 0.5], ["As", "4i", 0.26, 0, 0.7443], ["As", "8j", 0.2417, 0.3389, 0.7423]], "relaxed_in": "r²SCAN", "starting_structure": "a calculated one from the Alexandria database"}, "values": {"sites": {"Y1": {"Vzz_1e21_V_per_m2": 3.56, "asymmetry": 0.25}, "Y2": {"Vzz_1e21_V_per_m2": -1.64, "asymmetry": 0.02}, "Y3": {"Vzz_1e21_V_per_m2": -0.35, "asymmetry": 0.31}, "Hf": {"Vzz_1e21_V_per_m2": 0.52, "asymmetry": 0.09, "isotope": "177Hf", "quadrupole_coupling_size_MHz": 42.0, "highest_NQR_line_MHz": 9.0}, "As1": {"Vzz_1e21_V_per_m2": 2.86, "asymmetry": 0.32, "Vzz_axis": "along its bonds to Hf and Y", "isotope": "75As", "quadrupole_coupling_size_MHz": 21.5, "highest_NQR_line_MHz": 10.9}, "As2": {"Vzz_1e21_V_per_m2": 2.52, "asymmetry": 0.19, "Vzz_axis": "along its bonds to Hf and Y", "isotope": "75As", "quadrupole_coupling_size_MHz": 18.9, "highest_NQR_line_MHz": 9.52}}}, "ground_state": {"method": "r²SCAN", "program": "dft", "energy_above_hull_meV_per_atom": 2, "magnetic_order": "none"}, "notes_on_the_results": {"notes": ["By Löwdin's projections, As1's p orbital along the axis of Vzz holds 1.34 electrons, and the two across it 1.36 each on average; As2's p orbital along the axis of Vzz holds 1.34 electrons, and the two across it 1.36 each on average. These counts move charge from anions to cations, so they compare only between sites with like neighbours, and to about 0.03 electron. In our tests an imbalance of under 0.2 electron followed the gradient poorly.", "At Y1, Y2, Y3 and Hf, a coarser mesh of k-points may change the gradient by up to a quarter, or by 0.04 × 10²¹ V/m² where it is small."]}, "run_times": {"this_property": ["r²SCAN single point with electric field gradients, 2 runs (12 atoms): 13 s (288 k-points) and 29 s (9×9×9 k-mesh) on 16 vCPUs (AMD EPYC).", "r²SCAN single point (12 atoms, 288 k-points): 20 s on 16 vCPUs (AMD EPYC).", "Together these used 17 vCPU-minutes."]}}